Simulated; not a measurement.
{"material": "amorphous Sb₁₀Te₈₂Se₈", "family": "selector and phase-change alloys", "design": {"base": "Te", "second": "Sb", "second_percent": 10, "third": "Se", "third_percent": 8, "fourth": null, "fourth_percent": 0}, "nominal_atomic_percent": {"Sb": 10.0, "Se": 8.0, "Te": 82.0}, "method": "One cell of this glass. A learned potential (a NEP) made a melt of about 100 atoms at 1400 K. The DFT code then cooled it on r²SCAN+rVV10's own forces, from 1200 to 300 K at 14 K/ps under 0.3 GPa, at Γ, with large-core PAW datasets, a cutoff of 300 eV, a smearing of 0.15 eV, steps of 10 fs and a loose convergence of the electrons. It then relaxed the atoms and the volume at 0 K, with its usual datasets. One cell's values scatter about the glass's. The load was chosen to bring six trial glasses near their measured densities when a learned potential cooled them. So fast a quench leaves more disorder than a real glass has, and the composition may really crystallise or unmix. The DFT code calculated the cells in r²SCAN+rVV10 at Γ, without spin. A cell counts as relaxed if no force is over 0.15 eV/Å. A learned potential proposes how the ions follow a strain or a field, and directions in which it slides are pinned. That can leave one cell's modulus a fifth too high. The moduli are Voigt's averages, an upper bound. Neighbours are counted within 0.4 Å of the sum of their covalent radii but not across four-membered rings, and their means are over the atoms. The mean bond length averages each kind of bond's median. The formation energy is from the elements' crystals, in the same build and at the same cutoff but on their own k-meshes, with no correction. The electrons' responses are plain r²SCAN's. ε∞ and the Born charges are by perturbation theory, on a shifted 2×2×2 mesh. The spectrum is the DFT code's, of independent electrons on a 2×2×2 mesh, with the empty bands raised by HSE06's shift. Tauc's line is fitted where α is 100,000 to 400,000 per cm. The index is at 1550 nm, from that spectrum alone. The index leaves out the defects' absorption, below the Tauc gap or under 0.25 eV in r²SCAN. From that cut up to the foot of the range of Tauc's fit, or to 0.2 eV above the cut if that is higher, ε₂ is capped by a curve of Tauc's form, (1 − cut/E)², which is scaled to meet the spectrum there, so that ε₂ falls to zero with no step. That shape is a choice. The cut, and the share of ε₂ that the cap keeps, are the whole glass's. A nearly gapless cell's index can be a fifth from the others'. In plain r²SCAN this cell's gap is 0.54 eV at Γ, but 0.41 eV on the spectrum's mesh, so a gap at Γ overstates its band gap.", "check_against_measurements": "None of these values has been checked against measurements.", "atoms_in_the_cell": {"Sb": 10, "Se": 8, "Te": 82}, "density_g_per_cm3": 5.713, "youngs_modulus_gpa": null, "mean_coordination": 2.28, "mean_bond_length_angstrom": 2.809, "formation_energy_ev_per_atom": 0.077, "static_dielectric_constant": 36.996, "refractive_index": 4.761, "tauc_gap_ev": 0.641, "bulk_modulus_gpa": null, "shear_modulus_gpa": null, "electronic_dielectric_constant": 19.437, "hse06_gap_between_levels_at_gamma_ev": 0.839, "failures": [], "structure_relaxed_by_dft": {"cubic_cell_side_angstrom": 15.296, "positions_angstrom": {"Sb": [[3.017, 7.204, 7.888], [0.542, 10.656, 7.677], [13.398, 8.5, 9.572], [13.691, 6.324, 1.336], [6.322, 5.685, 8.296], [8.762, 7.04, 10.964], [1.856, 4.086, 5.832], [9.74, 9.909, 7.716], [10.475, 12.074, 10.882], [1.247, 5.774, 1.351]], "Se": [[2.681, 13.22, 2.686], [8.762, 4.791, 8.47], [4.713, 12.347, 12.829], [3.224, 1.49, 9.549], [7.866, 10.866, 5.792], [11.002, 9.252, 10.267], [9.755, 12.397, 8.423], [14.034, 6.974, 11.602]], "Te": [[7.804, 0.5, 8.93], [7.859, 11.352, 11.823], [13.46, 14.795, 11.965], [2.291, 7.334, 3.476], [8.42, 8.95, 13.081], [11.911, 5.464, 12.201], [1.033, 0.846, 10.936], [3.757, 9.366, 2.231], [3.856, 13.26, 7.4], [7.93, 14.839, 13.886], [0.663, 6.789, 6.467], [13.754, 9.072, 0.691], [5.448, 0.507, 2.626], [4.651, 4.158, 1.01], [1.447, 13.083, 8.832], [6.938, 8.34, 9.207], [3.214, 6.367, 13.573], [7.79, 8.931, 4.063], [10.488, 4.435, 0.064], [3.185, 4.043, 8.897], [6.146, 6.328, 5.523], [6.281, 1.79, 14.691], [14.237, 13.522, 14.3], [5.339, 3.159, 3.801], [6.482, 11.638, 0.964], [3.004, 1.099, 6.275], [12.161, 0.655, 4.589], [6.756, 5.498, 12.329], [0.955, 8.225, 14.274], [5.618, 11.818, 8.961], [14.709, 12.725, 2.399], [2.3, 10.642, 14.806], [7.052, 2.798, 10.513], [15.024, 14.579, 4.948], [11.461, 8.153, 4.421], [12.301, 10.055, 6.299], [1.745, 1.999, 15.211], [9.358, 0.855, 4.042], [11.365, 8.89, 14.272], [2.287, 9.335, 9.471], [2.024, 15.16, 13.342], [0.893, 5.2, 10.028], [11.707, 2.898, 8.808], [8.897, 2.668, 6.21], [14.48, 10.624, 11.86], [15.068, 0.657, 7.515], [10.077, 6.529, 6.787], [3.967, 13.376, 0.412], [5.223, 8.325, 0.148], [5.729, 2.054, 6.487], [14.633, 3.297, 6.886], [12.046, 13.278, 5.5], [9.572, 4.696, 4.264], [8.944, 10.235, 1.886], [12.453, 6.101, 8.075], [0.416, 3.782, 3.268], [11.554, 13.101, 14.873], [2.105, 11.757, 12.193], [13.228, 1.357, 1.568], [11.009, 0.556, 0.16], [5.611, 13.8, 10.905], [2.313, 0.389, 3.578], [13.722, 12.589, 10.145], [1.618, 4.288, 12.492], [4.657, 7.419, 11.407], [9.858, 7.593, 0.897], [9.883, 15.115, 10.747], [5.026, 1.76, 12.218], [12.06, 0.149, 8.841], [2.075, 11.169, 5.369], [14.473, 2.811, 14.744], [8.809, 13.456, 4.933], [12.954, 3.121, 11.308], [13.429, 6.127, 4.148], [5.969, 13.983, 4.553], [9.193, 3.71, 13.007], [6.653, 6.113, 1.136], [8.474, 3.545, 1.868], [11.947, 12.519, 2.719], [0.221, 10.208, 3.469], [8.311, 13.744, 1.076], [4.597, 8.605, 6.008]]}}, "notes_on_the_results": {"why_null": "Values of youngs_modulus_gpa, bulk_modulus_gpa and shear_modulus_gpa that aren't known to be sound are left out."}, "run_times": ["melt and quench on a learned NEP in LAMMPS, and an anneal on PET-MAD-S 1.6, of which only 4 hot melts are used here, 6 runs (100 atoms): 631 to 979 s each on 4 vCPUs (AMD EPYC, Intel Xeon).", "r²SCAN+rVV10 dynamics in the DFT code, for one of a quench's four stages, 16 runs (100 atoms): 185 to 320 s each on one H100.", "r²SCAN+rVV10 relaxation, 4 runs (100 atoms): 131 to 241 s each on 8 vCPUs (AMD EPYC).", "r²SCAN optical spectrum and HSE06 levels in the DFT code, 4 runs (100 atoms): 136 to 323 s each on 16 vCPUs (AMD EPYC, Intel Xeon).", "r²SCAN+rVV10 elastic constants in the DFT code, with the ions' moves proposed by the learned potential PET-MAD-S 1.6, 4 runs (100 atoms): 202 to 595 s each on 16 vCPUs (AMD EPYC, Intel Xeon).", "r²SCAN response to a field in the DFT code, 2 runs (100 atoms): 30 to 40 s each on one H100.", "r²SCAN+rVV10 force constants in the DFT code, along moves proposed by the learned potential PET-MAD-S 1.6, 2 runs (100 atoms): 139 to 206 s each on 16 vCPUs (AMD EPYC, Intel Xeon)."]}